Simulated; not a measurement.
{"formula": "Y6Ir5Al7", "space_group": "P6_3/mcm", "property": "electric field gradients and quadrupole couplings", "method": {"name": "r²SCAN", "program": "our DFT code", "known_error": "In our tests on 74 crystals, 83 quadrupole couplings of various elements lay typically 10% from the measured ones, and within 25% four times in five, though small ones can be far off."}, "notes": ["The gradients are for atoms at rest. Vzz is the tensor's principal value of largest size. A coupling is the size of eQVzz/h, for the isotope's tabulated quadrupole moment Q (Stone, IAEA, INDC(NDS)-0833, 2021). A site's number counts its element's sites in the structure's order. The gradients are calculated with harder PAW data than usual, which can change the gradients at elements other than Ir by about a tenth.", "Spin–orbit coupling is left out, which can move the gradients at and beside Ir. In our tests it moved some heavy elements' by next to nothing, and Bi's in Bi₂Se₃ by over half."], "caution": "Some of these results are doubtful; see the notes after them.", "values": {"sites": {"Y": {"Vzz_1e21_V_per_m2": 4.0, "asymmetry": 0.49}, "Al1": {"Vzz_1e21_V_per_m2": -0.33, "asymmetry": 0.0, "isotope": "27Al", "quadrupole_coupling_size_MHz": 1.17, "highest_NQR_line_MHz": 0.351}, "Al2": {"Vzz_1e21_V_per_m2": 2.39, "asymmetry": 0.22, "isotope": "27Al", "quadrupole_coupling_size_MHz": 8.47, "highest_NQR_line_MHz": 2.52}}}, "structure": {"cell": {"a": 9.468, "c": 8.526}, "sites": [["Y", "12k", 0.3263, 0, 0.0566], ["Ir", "4d", "1/3", "2/3", 0], ["Ir", "6g", 0.8251, 0, 0.25], ["Al", "2b", 0, 0, 0], ["Al", "12j", 0.1701, 0.6716, 0.25]], "relaxed_in": "r²SCAN", "starting_structure": "a guess, made by putting other elements into another crystal's structure, and relaxing or resizing it with learned potentials"}, "ground_state": {"method": "r²SCAN", "program": "our DFT code", "energy_above_hull_meV_per_atom": 0, "magnetic_order": "none"}, "notes_on_the_results": {"notes": ["At Ir1, a coarser mesh of k-points changes the gradient by 18%.", "By Löwdin's projections, Ir1's d orbitals hold 8.08 electrons, and dxy + dx²−y² − (dxz + dyz)/2 − dz² is +0.04, with z along the axis of Vzz; Ir2's d orbitals hold 8.06 electrons, and dxy + dx²−y² − (dxz + dyz)/2 − dz² is −0.11, with z along the axis of Vzz. These counts move charge from anions to cations, so they compare only between sites with like neighbours, and to about 0.03 electron. A positive imbalance makes Vzz more positive, but uneven p orbitals, which aren't counted, often outweigh it.", "The gradient at Ir1 and Ir2 is less sure than the known error says. In our repeats of gradients over 0.3 × 10²¹ V/m² that passed our other checks, our DFT code's and VASP's sizes differed by over a quarter at 17 of 48 sites of Ni and 12 of 44 of Ir, against 4% of all others.", "At Y, Al1 and Al2, a coarser mesh of k-points may change the gradient by up to a quarter, or by 0.04 × 10²¹ V/m² where it is small."]}, "run_times": {"this_property": ["Our DFT code, r²SCAN single point with electric field gradients, 2 runs (36 atoms, 800 eV cutoff): 1.9 min (5×5×5 k-mesh) and 3.2 min (6×6×6 k-mesh) on 16 vCPUs (Intel Xeon).", "Our DFT code, r²SCAN single point (36 atoms, 162 k-points): 73 s on 16 vCPUs (Intel Xeon).", "Together these used 1.7 vCPU-hours."]}}